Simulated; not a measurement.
{"material": "amorphous SiO₂/largely crystalline HfO₂ with an oxide layer of 75% Ge and 25% Y", "family": "dipole layers between amorphous silica and largely crystalline hafnia", "design": {"dopant": "Ge", "codopant": "Y", "share": 25}, "added_cations_1e14_per_cm2": {"Ge": 5.44, "Y": 1.81}, "method": "Learned potentials made this structure. NEP89 quenched the two films, and PET-MAD relaxed them, and then, with every mass set to 25 u, melted the middle of the stack at 5000 K, held it at 3200 K for 4.5 ps, cooled it to 1400 K in 9 ps and then to 100 K, and relaxed it. r²SCAN at 500 eV (PAW, Γ point, dipole correction) then relaxed it for up to 12 steps, towards 0.12 eV/Å. Atoms tagged 0 stayed where the potentials put them, and those tagged 2 moved as one body. The undoped stacks' and crystalline oxides' values were calculated beforehand in the DFT code, with the same PAW files. A threshold shift is the vacuum step of a blank, which is the same stack with a layer of HfO₂, less this stack's.", "check_against_measurements": "This method missed its check: for six elements, differences between mean shifts were 0.32 V off, where 0.25 was allowed and predicting no change gives 0.44. That supports a large change's direction, and not its size. The other quantities are unchecked. No measured shift was compared for Ge. Measured with Y alone, in other stacks: −0.14 V for 0.1 nm of its oxide, and −0.22 V for 0.7 nm (Zheng et al., IEEE Transactions on Electron Devices, 2022).", "limits": "There is no silicon channel, gate metal or fixed charge, and the layer was put at the interface by hand. The potentials have no explicit long-range electrostatics. PET-MAD's energies favour large dipoles more than r²SCAN's do, so it probably exaggerates differences between layers. The slab's free faces can set its gap. The melt's height is fixed by an assumed volume for each oxide, which the added thickness mostly repeats.", "note": "This is one small glass. Its step scatters from glass to glass by 0.6 to 1.2 V, depending on the layer, so only the mean of many is a prediction. A state's shares are as the DFT code divides it among the atoms, and another division would give other shares.", "zero_of_the_shifts": "The blank only adds HfO₂ to HfO₂, which should shift nothing, yet its vacuum step lies 0.26 ± 0.05 V from that of the stack with no layer, for an unknown cause. So the zero of these shifts is unsure by about that much, and those from the blank were mostly more negative than the measured ones. This layer's mean shift is negative from the blank and positive from the stack with no layer, so the calculation doesn't show which way it moves a threshold.", "threshold_shift_of_all_cells_V": {"mean": -0.084, "standard_error": 0.071, "cells": 126, "mean_from_the_stack_with_no_layer": 0.177}, "r2SCAN": {"vacuum_step_hafnia_less_silica_eV": -0.903, "slab_gap_eV": 4.197, "highest_filled_state_shares": {"Si": 0.0, "O": 0.95, "Hf": 0.05, "Ge": 0.0, "Y": 0.0}, "lowest_empty_state_shares": {"Si": 0.04, "O": 0.62, "Hf": 0.1, "Ge": 0.18, "Y": 0.06}, "threshold_shift_V": -1.014, "largest_force_left_eV_per_angstrom": 0.111, "dopants": {"Ge": {"effective_coordination_number": 4.16, "oxygen_bond_angstrom": 1.776, "share_of_its_oxygens_on_Si": 0.25, "share_of_its_oxygens_on_Hf": 0.62}, "Y": {"effective_coordination_number": 4.63, "oxygen_bond_angstrom": 2.227, "share_of_its_oxygens_on_Si": 0.55, "share_of_its_oxygens_on_Hf": 0.27}}, "Si_O_Si_bridges": 43, "oxygens_on_one_Si": 10, "O_O_bonds": 0}, "structure_from_the_learned_potentials": {"cell_angstrom": [10.5, 10.5, 29.0], "elements": "Si Si O O Si O Si O O O O O Si O O O Si O O O O Si O O Si O O O O O Si O O O O O O Si O O Si O O O Si O O O O O O Si O Si O O O Si O Si Si O Si Si Si Si Si O Si O Si O O O O Hf O Hf O O Hf O O Hf Hf Hf O Hf Hf O Hf O O O O O O O O Hf Hf O O O Hf Hf O Hf O O O O O Hf O O Hf Hf O O O Hf O O O O O Hf O O O Hf Hf O O O O Hf Hf Hf O O O O O Ge O O O Ge O O O Ge O Y O Ge O Y O O Ge O O Ge O", "tags": "11101100101010010100111100111001100011101110011100100000011110100000011022212222111112112111122221212221221222112112221111211121112221221121212111111111111111111111111", "positions_angstrom": [[9.738, 7.272, 11.576], [2.558, 5.7, 14.812], [9.392, 7.516, 10.01], [8.092, 8.083, 7.671], [0.183, 2.726, 8.961], [8.301, 4.746, 11.062], [3.524, 4.917, 7.696], [3.116, 3.634, 6.752], [4.633, 8.503, 10.004], [4.098, 6.416, 5.205], [4.227, 2.984, 11.328], [0.769, 2.7, 5.776], [1.504, 9.415, 11.673], [2.774, 8.664, 6.175], [2.64, 6.227, 7.338], [7.469, 1.34, 9.741], [5.498, 5.743, 5.837], [3.174, 6.721, 13.704], [1.29, 6.825, 5.249], [4.812, 10.078, 5.769], [5.112, 8.148, 12.559], [4.71, 3.497, 9.88], [0.36, 8.359, 11.942], [3.972, 0.418, 10.818], [6.309, 0.128, 5.963], [5.06, 5.32, 7.344], [3.817, 1.314, 13.368], [2.631, 9.149, 12.826], [3.524, 4.409, 9.228], [6.863, 2.955, 7.406], [2.055, 2.389, 6.732], [5.11, 2.187, 8.998], [2.154, 6.48, 16.161], [10.346, 6.828, 7.59], [1.585, 2.335, 8.29], [8.13, 5.674, 8.684], [0.976, 0.39, 12.173], [7.261, 0.539, 11.169], [6.12, 1.284, 12.025], [6.619, 6.899, 5.781], [9.889, 4.424, 11.175], [0.205, 4.103, 9.826], [6.585, 6.844, 10.637], [3.594, 10.123, 8.204], [2.75, 7.057, 5.944], [0.0, 5.788, 11.818], [6.042, 4.402, 9.936], [6.87, 9.469, 10.989], [6.418, 1.572, 5.204], [9.166, 7.465, 5.349], [2.093, 9.308, 10.188], [3.431, 10.082, 6.598], [10.021, 4.987, 5.838], [7.791, 7.989, 6.064], [2.642, 0.963, 6.234], [6.151, 4.342, 5.23], [6.517, 0.387, 7.548], [3.804, 8.197, 13.517], [8.652, 7.244, 12.725], [3.618, 9.75, 9.765], [4.498, 1.494, 11.955], [9.66, 3.036, 7.759], [7.225, 5.456, 10.055], [9.029, 7.041, 8.51], [10.364, 6.546, 5.979], [6.956, 3.012, 5.773], [6.589, 1.735, 8.434], [8.534, 3.008, 5.377], [9.867, 3.431, 6.184], [10.294, 1.506, 9.939], [5.832, 8.219, 11.075], [7.341, 9.453, 5.51], [6.064, 7.402, 23.79], [8.456, 9.151, 21.783], [3.256, 0.401, 23.738], [3.905, 3.887, 16.971], [5.734, 2.152, 21.979], [9.873, 0.398, 22.268], [6.063, 0.402, 23.79], [3.206, 9.152, 21.781], [1.104, 7.473, 17.516], [2.348, 4.136, 18.776], [4.155, 2.074, 17.948], [3.056, 2.15, 19.674], [7.865, 3.186, 16.637], [7.207, 9.151, 23.368], [9.466, 7.552, 20.171], [8.493, 1.983, 19.639], [4.622, 7.402, 22.264], [5.485, 0.006, 16.38], [3.418, 8.91, 19.541], [5.963, 4.078, 16.541], [5.578, 7.512, 16.409], [5.734, 5.651, 21.978], [3.206, 2.153, 21.781], [0.814, 0.398, 23.794], [3.206, 5.655, 21.781], [7.75, 10.362, 17.733], [8.504, 3.902, 23.742], [8.681, 5.809, 19.522], [1.959, 5.649, 23.368], [6.063, 3.903, 23.792], [0.484, 9.15, 21.98], [2.147, 7.235, 19.307], [7.208, 5.651, 23.369], [1.959, 2.149, 23.368], [0.001, 9.299, 18.168], [7.208, 2.15, 23.369], [0.814, 3.9, 23.796], [3.254, 3.901, 23.736], [6.76, 5.981, 19.343], [4.516, 7.329, 20.225], [8.455, 2.152, 21.784], [6.435, 5.96, 17.378], [6.942, 2.39, 18.396], [3.255, 7.402, 23.74], [9.871, 7.399, 22.269], [4.622, 3.902, 22.264], [4.469, 0.589, 20.14], [9.545, 3.882, 20.03], [4.415, 5.556, 17.905], [3.488, 5.654, 19.712], [0.483, 5.649, 21.982], [10.048, 3.142, 12.173], [1.116, 2.026, 18.898], [10.179, 7.544, 15.857], [0.483, 2.15, 21.983], [5.797, 0.668, 18.586], [4.309, 3.811, 20.22], [2.187, 0.03, 19.435], [0.815, 7.399, 23.793], [1.96, 9.148, 23.367], [9.871, 3.899, 22.269], [1.503, 0.481, 16.525], [8.504, 7.402, 23.743], [8.505, 0.4, 23.741], [7.961, 9.185, 15.215], [8.651, 9.305, 19.441], [4.623, 0.403, 22.265], [0.366, 3.835, 18.182], [5.734, 9.152, 21.978], [9.749, 0.425, 20.042], [8.455, 5.653, 21.783], [7.214, 0.33, 20.019], [7.776, 6.371, 15.603], [7.254, 0.035, 16.037], [7.607, 1.588, 15.43], [8.301, 4.848, 17.71], [5.09, 9.238, 18.443], [0.996, 0.328, 18.159], [8.665, 0.601, 11.997], [1.139, 5.019, 14.235], [3.579, 4.501, 15.122], [0.605, 3.429, 14.985], [3.876, 9.044, 14.908], [2.263, 0.425, 14.482], [9.419, 2.393, 17.776], [4.553, 8.871, 16.649], [1.486, 3.529, 16.503], [9.492, 6.006, 14.285], [9.422, 3.925, 15.274], [0.109, 5.857, 18.27], [10.14, 1.447, 11.683], [8.116, 7.71, 17.96], [0.864, 2.005, 14.139], [8.476, 7.858, 16.246], [2.918, 8.736, 17.429]]}, "structure_after_r2SCAN": {"cell_angstrom": [10.5, 10.5, 29.0], "elements": "Si Si O O Si O Si O O O O O Si O O O Si O O O O Si O O Si O O O O O Si O O O O O O Si O O Si O O O Si O O O O O O Si O Si O O O Si O Si Si O Si Si Si Si Si O Si O Si O O O O Hf O Hf O O Hf O O Hf Hf Hf O Hf Hf O Hf O O O O O O O O Hf Hf O O O Hf Hf O Hf O O O O O Hf O O Hf Hf O O O Hf O O O O O Hf O O O Hf Hf O O O O Hf Hf Hf O O O O O Ge O O O Ge O O O Ge O Y O Ge O Y O O Ge O O Ge O", "tags": "11101100101010010100111100111001100011101110011100100000011110100000011022212222111112112111122221212221221222112112221111211121112221221121212111111111111111111111111", "positions_angstrom": [[9.824, 7.32, 11.528], [2.921, 5.7, 14.771], [9.45, 7.561, 9.976], [8.092, 8.083, 7.671], [0.19, 2.742, 8.959], [8.378, 4.745, 11.05], [3.524, 4.917, 7.696], [3.116, 3.634, 6.752], [4.821, 8.563, 9.913], [4.098, 6.416, 5.205], [4.265, 2.978, 11.335], [0.769, 2.7, 5.776], [1.629, 9.414, 11.706], [2.774, 8.664, 6.175], [2.64, 6.227, 7.338], [7.51, 1.386, 9.723], [5.498, 5.743, 5.837], [3.512, 6.757, 13.683], [1.29, 6.825, 5.249], [4.812, 10.078, 5.769], [5.267, 8.28, 12.477], [4.734, 3.512, 9.892], [0.459, 8.375, 11.946], [4.05, 0.416, 10.812], [6.309, 0.128, 5.963], [5.06, 5.32, 7.344], [3.904, 1.312, 13.371], [2.726, 9.146, 12.891], [3.547, 4.42, 9.234], [6.863, 2.955, 7.406], [2.055, 2.389, 6.732], [5.121, 2.204, 8.998], [2.56, 6.488, 16.125], [10.346, 6.828, 7.59], [1.585, 2.335, 8.29], [8.13, 5.674, 8.684], [1.098, 0.403, 12.111], [7.368, 0.588, 11.16], [6.19, 1.273, 12.015], [6.619, 6.899, 5.781], [9.971, 4.458, 11.153], [0.244, 4.143, 9.779], [6.693, 6.868, 10.637], [3.594, 10.123, 8.204], [2.75, 7.057, 5.944], [0.102, 5.835, 11.747], [6.065, 4.42, 9.981], [7.06, 9.505, 10.934], [6.418, 1.572, 5.204], [9.166, 7.465, 5.349], [2.244, 9.218, 10.239], [3.431, 10.082, 6.598], [10.021, 4.987, 5.838], [7.791, 7.989, 6.064], [2.642, 0.963, 6.234], [6.151, 4.342, 5.23], [6.517, 0.387, 7.548], [4.015, 8.276, 13.494], [8.773, 7.268, 12.701], [3.716, 9.742, 9.76], [4.572, 1.49, 11.952], [9.66, 3.036, 7.759], [7.271, 5.451, 10.077], [9.029, 7.041, 8.51], [10.364, 6.546, 5.979], [6.956, 3.012, 5.773], [6.589, 1.735, 8.434], [8.534, 3.008, 5.377], [9.867, 3.431, 6.184], [10.324, 1.545, 9.963], [5.993, 8.282, 11.013], [7.341, 9.453, 5.51], [6.682, 7.599, 23.691], [9.074, 9.348, 21.683], [3.874, 0.598, 23.638], [4.578, 4.096, 16.912], [6.353, 2.349, 21.88], [10.491, 0.595, 22.169], [6.681, 0.599, 23.691], [3.824, 9.35, 21.681], [1.614, 7.629, 17.452], [3.002, 4.352, 18.509], [4.753, 2.255, 17.836], [3.67, 2.342, 19.575], [8.37, 3.398, 16.57], [7.825, 9.348, 23.268], [10.03, 7.741, 20.086], [9.023, 2.206, 19.538], [5.24, 7.599, 22.164], [5.94, 0.162, 16.198], [3.936, 9.084, 19.449], [6.54, 4.345, 16.431], [6.114, 7.755, 16.297], [6.353, 5.848, 21.879], [3.824, 2.35, 21.682], [1.432, 0.595, 23.694], [3.824, 5.852, 21.682], [8.21, 10.538, 17.582], [9.122, 4.1, 23.643], [9.268, 5.99, 19.455], [2.577, 5.846, 23.269], [6.681, 4.1, 23.692], [1.102, 9.347, 21.881], [2.687, 7.406, 19.244], [7.827, 5.848, 23.269], [2.577, 2.346, 23.269], [0.516, 9.396, 18.146], [7.826, 2.348, 23.269], [1.432, 4.097, 23.697], [3.872, 4.098, 23.637], [7.363, 6.289, 19.278], [5.079, 7.535, 20.118], [9.074, 2.35, 21.684], [7.025, 6.251, 17.316], [7.454, 2.619, 18.355], [3.874, 7.599, 23.64], [10.489, 7.596, 22.169], [5.241, 4.1, 22.165], [5.071, 0.806, 20.045], [10.098, 4.069, 19.954], [5.041, 5.805, 17.834], [4.055, 5.865, 19.598], [1.102, 5.846, 21.882], [10.205, 3.203, 12.164], [1.704, 2.3, 18.954], [10.726, 7.784, 15.749], [1.101, 2.347, 21.884], [6.355, 0.849, 18.469], [4.872, 4.015, 20.113], [2.721, 0.219, 19.42], [1.433, 7.596, 23.694], [2.578, 9.345, 23.268], [10.49, 4.096, 22.17], [1.844, 0.69, 16.655], [9.123, 7.599, 23.644], [9.123, 0.597, 23.642], [8.552, 9.452, 15.072], [9.195, 9.451, 19.308], [5.241, 0.6, 22.166], [0.958, 4.007, 18.112], [6.352, 9.349, 21.878], [10.384, 0.638, 19.786], [9.074, 5.85, 21.684], [7.826, 0.51, 19.9], [8.307, 6.635, 15.559], [7.705, 0.228, 15.888], [8.012, 1.818, 15.372], [8.832, 5.061, 17.63], [5.556, 9.462, 18.312], [1.362, 0.547, 18.324], [8.749, 0.709, 12.017], [1.526, 5.058, 14.103], [3.969, 4.52, 15.095], [0.841, 3.504, 14.816], [4.182, 9.138, 14.856], [2.412, 0.462, 14.589], [9.938, 2.601, 17.715], [5.02, 9.054, 16.527], [1.67, 3.634, 16.33], [9.914, 6.191, 14.202], [9.694, 4.115, 15.048], [0.639, 6.031, 18.236], [10.266, 1.492, 11.717], [8.668, 7.956, 17.839], [0.99, 1.998, 14.078], [9.034, 8.136, 16.13], [3.399, 8.86, 17.338]]}, "run_times": ["melt and quench of 2 cells with the learned potential PET-MAD, 64 runs (167 atoms): 2,322 to 6,673 s each on 4 vCPUs (AMD EPYC, Intel Xeon).", "r²SCAN relaxation, 127 runs (167 atoms): 107 to 737 s each on 16 vCPUs (AMD EPYC, Intel Xeon).", "HSE06 single point, 4 runs (167 atoms): 471 to 529 s each on 16 vCPUs (AMD EPYC)."]}